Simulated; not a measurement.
{"formula": "BaMgCu", "space_group": "P-62m", "property": "orbital make-up of the electronic states", "method": {"name": "r²SCAN, with Löwdin's projections of the states", "program": "our DFT code", "known_error": "In our tests on 61 crystals, our DFT code and VASP agreed within 0.05 eV on a centre and 1 point on a share nine times in ten, but another choice of orbitals often changes a share by 10 to 60% of itself, and typically moves a centre by 0.1 eV, or by 0.3 for an early metal's d and 0.7 for a metal's p."}, "notes": ["Our DFT code projects the states on free atoms' orbitals, made orthogonal by Löwdin's method, and our own script averages over energy, so counts and shares are approximate.", "A shell's centre is the mean energy of the middle 80% of its filled states, over all its element's atoms, and its marks are the means around their 10% and 90% points. Its count includes its share of the bonds, so a formally empty shell has one too.", "Energies are from the Fermi level, and states are counted down to −12 eV, or −17 for Ba 5p. A shell may have gaps between its marks, so its centre is a mean and needn't be a level. Weight in a distant band can pull a mark far out, and the centre too.", "Densities of states are of both spins, and are converged to about 5%, except beside narrow peaks and in dips. Those at the Fermi level are averaged over about 0.1 eV, so beside a steep edge they take in its tail.", "The empty d shell of Ba is projected on for the shares, and not for the counts.", "The d shell of Ba is wide enough to take in part of the neighbours' states, so its weight at the Fermi level can be too high.", "These states are calculated without spin–orbit coupling, which would split Ba 5p."], "caution": "Some of these results are doubtful; see the notes after them.", "values": {"filled_shells": {"Ba 5p": {"electrons_per_atom": 6.0, "centre_eV": -13.93, "lower_mark_eV": -14.2, "upper_mark_eV": -13.8}, "Cu 3d": {"electrons_per_atom": 9.9, "centre_eV": -2.8, "lower_mark_eV": -3.0, "upper_mark_eV": -2.6}}, "states_at_the_fermi_level_per_eV_per_atom": 0.74, "mean_states_per_eV_per_atom_in_ranges_from_the_fermi_level": {"−1.5 to 0 eV": 0.42, "−0.3 to 0 eV": 0.69, "0 to 0.3 eV": 0.71, "0 to 1.5 eV": 0.71}, "shares_at_the_fermi_level_percent": {"Ba 5d": 56, "Cu 3d": 3, "the rest": 42}, "states_at_the_fermi_level_per_eV_per_atom_of_its_element": {"Ba 5d": 1.24, "Cu 3d": 0.058}}, "structure": {"cell": {"a": 8.26, "c": 4.359}, "sites": [["Ba", "3f", 0.42, 0, 0], ["Mg", "3g", 0.7822, 0, 0.5], ["Cu", "1a", 0, 0, 0], ["Cu", "2d", "1/3", "2/3", 0.5]], "relaxed_in": "r²SCAN", "starting_structure": "a calculated one from the Alexandria database"}, "ground_state": {"method": "r²SCAN", "program": "our DFT code", "energy_above_hull_meV_per_atom": 96, "magnetic_order": "none"}, "notes_on_the_results": {"notes": ["Within 1.5 eV of the Fermi level the density of states, per eV and atom and averaged over about 0.1 eV, is highest (0.92) at +0.55 eV. Within 1.5 eV of the Fermi level it is lowest (0.23) at −0.80 eV.", "The rest of the states lies in shells that aren't named, such as most elements' outer s, or in no orbital, as between the atoms. At the Fermi level it is so large that the named shells are a poor description. Most metals' empty p shells aren't projected on, so their neighbours' counts and shares take in part of that weight."]}, "run_times": {"this_property": ["Our DFT code, r²SCAN single point with density of states, 2 runs (9 atoms, 200 k-points, 1,215-point k-mesh for the density of states): 35 to 51 s each on 16 vCPUs (Intel Xeon).", "Of these, the runs added for the analysis of the shells (methods run: r²SCAN) used 14 vCPU-minutes.", "Of these, the runs added for the analysis of the Fermi level (methods run: r²SCAN) used 9.3 vCPU-minutes.", "A calculation may also rest on runs that weren't added for it."]}}